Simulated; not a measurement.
{"material": "amorphous SiO₂/largely crystalline HfO₂ with an oxide layer of 75% Gd and 25% V", "family": "dipole layers between amorphous silica and largely crystalline hafnia", "design": {"dopant": "V", "codopant": "Gd", "share": 75}, "added_cations_1e14_per_cm2": {"Gd": 5.44, "V": 1.81}, "method": "Learned potentials made this structure. NEP89 quenched the two films, and PET-MAD relaxed them, and then, with every mass set to 25 u, melted the middle of the stack at 5000 K, held it at 3200 K for 4.5 ps, cooled it to 1400 K in 9 ps and then to 100 K, and relaxed it. r²SCAN in VASP at 420 eV (PAW, Γ point, dipole correction) then relaxed it for up to 12 steps, towards 0.12 eV/Å. Atoms tagged 0 stayed where the potentials put them, and those tagged 2 moved as one body. A threshold shift is the vacuum step of a blank, which is the same stack with a layer of HfO₂, less this stack's. The learned potential is poor for open 4f shells, so it melted Y in place of Gd, and only the DFT relaxation tells the two apart. There Gd is trivalent, with its 4f electrons held in the core, so their levels are left out of the gap. Our DFT code has no PAW file of Eu, Gd or Yb with 4f in the core, so VASP calculated these cells. The undoped ones are our DFT code's.", "check_against_measurements": "This method missed its check: for six elements, differences between mean shifts were 0.32 V off, where 0.25 was allowed and predicting no change gives 0.44. That supports a large change's direction, and not its size. The other quantities are unchecked. Measured with Gd alone, in other stacks: about −0.35 V from a cap of unknown dose, though +0.11 V without the gate's silicon overlayer (Caraveo-Frescas et al., Applied Physics Letters, 2012). No measured shift was compared for V.", "limits": "There is no silicon channel, gate metal or fixed charge, and the layer was put at the interface by hand. The potentials have no explicit long-range electrostatics. PET-MAD's energies favour large dipoles more than r²SCAN's do, so it probably exaggerates differences between layers. The slab's free faces can set its gap. The melt's height is fixed by an assumed volume for each oxide, which the added thickness mostly repeats.", "note": "This is one small glass. Its step scatters from glass to glass by 0.6 to 1.2 V, depending on the layer, so only the mean of many is a prediction. A state's shares are of its weight inside VASP's PAW spheres, and another division would give other shares.", "zero_of_the_shifts": "The blank only adds HfO₂ to HfO₂, which should shift nothing, yet its vacuum step lies 0.26 ± 0.05 V from that of the stack with no layer, for an unknown cause. So the zero of these shifts is unsure by about that much, and those from the blank were mostly more negative than the measured ones.", "threshold_shift_of_all_cells_V": {"mean": -0.349, "standard_error": 0.066, "cells": 128, "mean_from_the_stack_with_no_layer": -0.084}, "r2SCAN": {"vacuum_step_hafnia_less_silica_eV": -1.613, "slab_gap_eV": 2.551, "highest_filled_state_shares": {"O": 0.91, "Si": 0.0, "Hf": 0.0, "Gd": 0.09, "V": 0.0}, "lowest_empty_state_shares": {"O": 0.16, "Si": 0.0, "Hf": 0.05, "Gd": 0.01, "V": 0.78}, "threshold_shift_V": 0.024, "largest_force_left_eV_per_angstrom": 0.206, "dopants": {"Gd": {"effective_coordination_number": 5.13, "oxygen_bond_angstrom": 2.27, "share_of_its_oxygens_on_Si": 0.37, "share_of_its_oxygens_on_Hf": 0.59}, "V": {"effective_coordination_number": 3.96, "oxygen_bond_angstrom": 1.728, "share_of_its_oxygens_on_Si": 0.12, "share_of_its_oxygens_on_Hf": 0.62}}, "Si_O_Si_bridges": 42, "oxygens_on_one_Si": 12, "O_O_bonds": 0}, "structure_from_the_learned_potentials": {"cell_angstrom": [10.5, 10.5, 30.0], "elements": "O Si O O Si O O O O O O O Si Si O O Si Si O O Si O O O O O O Si Si O Si Si O Si Si Si O Si O O O Si Si O O O O O Si Si O O Si Si O O O O O O Si O O O O Si O O O O Si O O O O Hf O O Hf O O O O O O O Hf O O O O O O Hf O O O O Hf O O O Hf Hf O O Hf Hf O O O O O O O O Hf O Hf O Hf Hf O Hf O Hf O Hf O Hf Hf O Hf O O Hf O Hf Hf O O Hf O Hf O O Gd Gd Gd V O O O O O V O O O O Gd Gd O O Gd O", "tags": "1110101000100111000001001001111110110001010111110001001000010100101100101222221122111122212121221122121111222111111212221222212121112121222112111111111111111111111111", "positions_angstrom": [[1.919, 5.681, 10.102], [1.914, 6.802, 11.335], [10.475, 1.35, 10.39], [10.174, 3.996, 5.427], [8.25, 8.158, 14.95], [6.128, 1.006, 5.905], [0.476, 9.043, 18.036], [4.032, 7.667, 8.529], [0.287, 7.834, 7.743], [8.171, 8.088, 8.093], [2.712, 3.31, 13.433], [9.475, 1.37, 5.819], [5.433, 10.312, 6.8], [2.741, 4.342, 9.618], [9.812, 8.492, 10.027], [9.548, 9.937, 11.962], [9.619, 8.668, 8.493], [2.504, 10.096, 7.061], [2.319, 4.42, 5.806], [2.261, 8.677, 6.259], [0.765, 8.012, 6.199], [6.953, 6.939, 10.175], [1.303, 0.606, 6.688], [10.314, 9.224, 5.588], [8.418, 7.624, 12.212], [5.412, 8.695, 6.482], [7.575, 3.194, 5.729], [1.106, 3.088, 13.575], [4.778, 0.578, 11.356], [3.747, 4.059, 10.864], [7.207, 6.58, 11.762], [9.098, 0.763, 10.991], [9.937, 4.011, 10.025], [4.936, 7.294, 7.225], [3.753, 3.11, 12.195], [0.462, 2.88, 10.535], [6.409, 2.52, 8.032], [6.594, 1.3, 9.093], [6.242, 6.45, 7.672], [1.766, 3.041, 9.606], [8.523, 5.543, 8.651], [9.725, 8.308, 11.606], [10.264, 0.127, 6.472], [8.023, 0.811, 9.765], [0.608, 3.303, 12.064], [5.876, 6.929, 12.571], [5.082, 3.655, 12.951], [5.726, 1.589, 10.44], [9.132, 2.937, 6.136], [0.816, 5.0, 6.06], [6.099, 10.469, 8.282], [2.529, 8.126, 10.651], [6.217, 2.586, 6.406], [9.75, 4.507, 8.525], [0.484, 7.362, 11.949], [9.269, 3.171, 7.74], [0.504, 5.069, 7.658], [4.152, 6.164, 6.348], [0.719, 6.55, 5.495], [4.443, 9.776, 10.447], [3.755, 4.588, 6.579], [3.667, 2.341, 18.669], [2.544, 9.824, 8.653], [3.454, 4.271, 8.142], [8.684, 9.545, 18.946], [7.463, 6.754, 8.664], [3.527, 1.578, 11.695], [8.528, 1.66, 12.19], [3.888, 0.28, 6.659], [4.923, 3.544, 6.08], [3.446, 8.828, 9.563], [9.679, 10.195, 7.935], [3.973, 0.746, 20.948], [2.684, 2.456, 22.552], [10.458, 2.448, 22.747], [4.088, 7.698, 23.043], [2.716, 0.7, 24.504], [7.968, 0.7, 24.504], [5.078, 0.876, 18.467], [0.798, 3.908, 17.22], [10.452, 5.945, 22.752], [7.962, 4.199, 24.518], [9.053, 4.313, 20.836], [8.9, 0.83, 16.446], [8.002, 6.576, 14.824], [0.88, 5.77, 19.407], [9.335, 4.195, 23.043], [2.712, 4.197, 24.513], [0.277, 0.693, 24.562], [0.227, 6.425, 16.561], [2.676, 5.942, 22.555], [6.438, 0.484, 19.958], [7.925, 5.943, 22.557], [2.639, 6.05, 20.45], [7.935, 2.459, 22.557], [10.459, 9.443, 22.744], [3.899, 7.601, 20.978], [9.185, 0.441, 20.948], [1.426, 2.448, 24.135], [7.965, 7.696, 24.508], [4.939, 7.909, 15.189], [5.524, 7.703, 24.573], [1.452, 7.24, 17.978], [7.574, 5.965, 16.767], [6.392, 4.633, 20.105], [8.569, 5.823, 18.542], [4.088, 4.199, 23.042], [6.677, 2.451, 24.14], [5.205, 9.447, 22.751], [6.459, 4.296, 16.633], [2.85, 7.973, 16.79], [0.86, 2.957, 19.976], [8.783, 2.803, 18.417], [1.55, 0.255, 20.216], [5.732, 6.595, 17.524], [0.274, 7.696, 24.567], [2.597, 2.251, 20.387], [5.528, 0.699, 24.565], [9.34, 7.694, 23.04], [5.521, 4.199, 24.571], [3.171, 9.429, 20.363], [4.094, 0.701, 23.039], [2.713, 7.696, 24.51], [6.672, 5.948, 24.143], [5.209, 2.452, 22.75], [7.484, 9.409, 20.545], [5.201, 5.951, 22.756], [9.303, 9.543, 17.061], [2.682, 9.446, 22.554], [7.721, 6.046, 20.394], [10.465, 9.484, 20.109], [7.565, 2.225, 14.698], [1.425, 9.443, 24.135], [7.843, 8.212, 16.612], [7.934, 9.446, 22.555], [7.515, 2.478, 16.743], [0.271, 4.195, 24.569], [9.345, 0.695, 23.037], [6.675, 9.448, 24.137], [8.919, 4.324, 16.161], [9.264, 7.918, 20.921], [1.421, 5.943, 24.139], [6.627, 7.685, 20.312], [10.15, 4.146, 19.086], [3.878, 5.597, 15.829], [3.512, 4.209, 20.735], [4.45, 5.85, 13.62], [7.179, 3.216, 12.799], [9.154, 0.659, 14.161], [4.306, 7.046, 16.534], [6.26, 2.565, 18.448], [4.072, 9.672, 18.655], [2.739, 6.279, 12.582], [0.508, 1.76, 14.199], [7.443, 9.364, 14.231], [0.066, 4.778, 16.025], [1.608, 8.066, 20.009], [0.649, 4.417, 14.438], [5.88, 0.797, 16.607], [3.285, 6.128, 18.548], [4.956, 4.41, 18.449], [7.571, 2.521, 20.243], [7.673, 5.064, 11.994], [9.714, 8.926, 15.076], [5.563, 10.053, 14.765], [5.429, 0.283, 12.785]]}, "structure_after_r2SCAN": {"cell_angstrom": [10.5, 10.5, 30.0], "elements": "O Si O O Si O O O O O O O Si Si O O Si Si O O Si O O O O O O Si Si O Si Si O Si Si Si O Si O O O Si Si O O O O O Si Si O O Si Si O O O O O O Si O O O O Si O O O O Si O O O O Hf O O Hf O O O O O O O Hf O O O O O O Hf O O O O Hf O O O Hf Hf O O Hf Hf O O O O O O O O Hf O Hf O Hf Hf O Hf O Hf O Hf O Hf Hf O Hf O O Hf O Hf Hf O O Hf O Hf O O Gd Gd Gd V O O O O O V O O O O Gd Gd O O Gd O", "tags": "1110101000100111000001001001111110110001010111110001001000010100101100101222221122111122212121221122121111222111111212221222212121112121222112111111111111111111111111", "positions_angstrom": [[1.962, 5.647, 10.165], [1.929, 6.801, 11.366], [10.472, 1.375, 10.413], [10.174, 3.996, 5.427], [8.325, 8.094, 15.039], [6.128, 1.006, 5.905], [0.646, 9.027, 18.081], [4.032, 7.667, 8.529], [0.287, 7.834, 7.743], [8.171, 8.088, 8.093], [2.793, 3.342, 13.415], [9.475, 1.37, 5.819], [5.433, 10.312, 6.8], [2.791, 4.327, 9.64], [9.818, 8.48, 10.027], [9.574, 9.944, 11.957], [9.619, 8.668, 8.493], [2.504, 10.096, 7.061], [2.319, 4.42, 5.806], [2.261, 8.677, 6.259], [0.765, 8.012, 6.199], [6.951, 6.955, 10.174], [1.303, 0.606, 6.688], [10.314, 9.224, 5.588], [8.41, 7.67, 12.214], [5.412, 8.695, 6.482], [7.575, 3.194, 5.729], [1.191, 3.095, 13.587], [4.813, 0.518, 11.376], [3.835, 4.029, 10.861], [7.225, 6.605, 11.757], [9.096, 0.775, 11.004], [9.984, 4.026, 10.024], [4.936, 7.294, 7.225], [3.848, 3.081, 12.193], [0.494, 2.892, 10.556], [6.409, 2.52, 8.032], [6.594, 1.3, 9.093], [6.242, 6.45, 7.672], [1.818, 3.024, 9.652], [8.523, 5.543, 8.651], [9.738, 8.311, 11.606], [10.264, 0.127, 6.472], [8.027, 0.82, 9.774], [0.633, 3.306, 12.094], [5.889, 6.893, 12.584], [5.18, 3.61, 12.96], [5.716, 1.542, 10.435], [9.132, 2.937, 6.136], [0.816, 5.0, 6.06], [6.099, 10.469, 8.282], [2.503, 8.117, 10.636], [6.217, 2.586, 6.406], [9.75, 4.507, 8.525], [0.488, 7.357, 11.964], [9.269, 3.171, 7.74], [0.504, 5.069, 7.658], [4.152, 6.164, 6.348], [0.719, 6.55, 5.495], [4.443, 9.74, 10.452], [3.755, 4.588, 6.579], [3.826, 2.245, 18.746], [2.544, 9.824, 8.653], [3.454, 4.271, 8.142], [8.861, 9.496, 18.989], [7.463, 6.754, 8.664], [3.587, 1.538, 11.762], [8.527, 1.65, 12.223], [3.888, 0.28, 6.659], [4.923, 3.544, 6.08], [3.436, 8.817, 9.561], [9.679, 10.195, 7.935], [4.126, 0.686, 21.01], [2.841, 2.405, 22.599], [10.615, 2.397, 22.794], [4.245, 7.647, 23.089], [2.873, 0.648, 24.55], [8.125, 0.649, 24.551], [5.22, 0.772, 18.492], [0.96, 3.904, 17.282], [10.609, 5.894, 22.798], [8.119, 4.148, 24.565], [9.244, 4.265, 20.9], [9.034, 0.765, 16.537], [8.08, 6.51, 14.9], [1.061, 5.727, 19.453], [9.492, 4.144, 23.09], [2.869, 4.146, 24.56], [0.434, 0.642, 24.609], [0.349, 6.438, 16.644], [2.832, 5.891, 22.602], [6.586, 0.326, 19.968], [8.082, 5.892, 22.604], [2.807, 6.006, 20.499], [8.092, 2.408, 22.604], [10.616, 9.392, 22.79], [4.039, 7.561, 21.035], [9.328, 0.39, 20.998], [1.583, 2.396, 24.182], [8.122, 7.645, 24.555], [5.02, 7.695, 15.239], [5.68, 7.652, 24.619], [1.596, 7.224, 18.055], [7.718, 5.912, 16.859], [6.574, 4.512, 20.162], [8.718, 5.759, 18.628], [4.245, 4.148, 23.089], [6.834, 2.4, 24.186], [5.362, 9.396, 22.798], [6.645, 4.221, 16.743], [2.947, 7.878, 16.797], [1.032, 2.92, 20.024], [8.97, 2.779, 18.46], [1.701, 0.221, 20.288], [5.883, 6.518, 17.603], [0.43, 7.645, 24.614], [2.751, 2.187, 20.447], [5.685, 0.648, 24.612], [9.497, 7.643, 23.086], [5.678, 4.148, 24.618], [3.314, 9.384, 20.426], [4.251, 0.65, 23.086], [2.87, 7.645, 24.557], [6.829, 5.897, 24.19], [5.366, 2.4, 22.796], [7.671, 9.304, 20.588], [5.358, 5.9, 22.803], [9.466, 9.476, 17.109], [2.84, 9.395, 22.601], [7.866, 5.932, 20.465], [10.629, 9.448, 20.147], [7.773, 2.259, 14.805], [1.582, 9.392, 24.182], [8.015, 8.119, 16.723], [8.092, 9.395, 22.602], [7.692, 2.42, 16.819], [0.428, 4.144, 24.616], [9.502, 0.644, 23.084], [6.832, 9.397, 24.184], [9.077, 4.317, 16.243], [9.441, 7.892, 20.981], [1.578, 5.892, 24.186], [6.813, 7.588, 20.386], [10.329, 4.115, 19.149], [4.002, 5.403, 15.981], [3.669, 4.164, 20.781], [4.474, 5.794, 13.687], [7.325, 3.314, 12.919], [9.241, 0.626, 14.198], [4.405, 6.889, 16.656], [6.432, 2.424, 18.491], [4.169, 9.603, 18.699], [2.77, 6.333, 12.628], [0.616, 1.758, 14.224], [7.463, 9.294, 14.38], [0.217, 4.788, 16.08], [1.749, 8.034, 20.072], [0.763, 4.422, 14.471], [5.96, 0.678, 16.626], [3.456, 6.142, 18.606], [5.093, 4.284, 18.509], [7.764, 2.384, 20.294], [7.783, 5.118, 11.963], [9.788, 8.875, 15.104], [5.498, 9.89, 14.798], [5.478, 0.163, 12.788]]}, "run_times": ["melt and quench of 2 cells with the learned potential PET-MAD, 64 runs (166 atoms): 2,123 to 7,068 s each on 4 vCPUs (AMD EPYC, Intel Xeon).", "r²SCAN relaxation in VASP, 128 runs (166 atoms): 1,186 to 7,533 s each on 16 vCPUs (AMD EPYC, Intel Xeon).", "HSE06 single point in VASP, 4 runs (166 atoms): 1,596 to 2,105 s each on 16 vCPUs (AMD EPYC)."]}